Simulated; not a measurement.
{"formula": "Zr6IrC4", "space_group": "Cmcm", "property": "electric field gradients and quadrupole couplings", "method": {"name": "r²SCAN", "program": "dft", "known_error": "These runs use's own PAW data, which differ from the ground state's."}, "notes": ["The gradients are for atoms at rest. Vzz is the tensor's principal value of largest size. A coupling is the size of eQVzz/h, for the isotope's tabulated quadrupole moment Q (Stone, IAEA, INDC(NDS)-0833, 2021). A site's number counts its element's sites in the structure's order.", "Spin–orbit coupling is left out, which can move the gradients at and beside Ir. In our tests it moved some heavy elements' by next to nothing, and Bi's in Bi₂Se₃ by over half."], "values": {"sites": {"Zr1": {"Vzz_1e21_V_per_m2": -1.86, "asymmetry": 0.51, "isotope": "91Zr", "quadrupole_coupling_size_MHz": 7.93, "highest_NQR_line_MHz": 2.27}, "Zr2": {"Vzz_1e21_V_per_m2": -10.3, "asymmetry": 0.04, "isotope": "91Zr", "quadrupole_coupling_size_MHz": 43.6, "highest_NQR_line_MHz": 13.1}, "Zr3": {"Vzz_1e21_V_per_m2": 5.47, "asymmetry": 0.02, "isotope": "91Zr", "quadrupole_coupling_size_MHz": 23.3, "highest_NQR_line_MHz": 6.99}, "Zr4": {"Vzz_1e21_V_per_m2": 3.9, "asymmetry": 0.09, "isotope": "91Zr", "quadrupole_coupling_size_MHz": 16.6, "highest_NQR_line_MHz": 4.97}, "Ir": {"Vzz_1e21_V_per_m2": -31.7, "asymmetry": 0.59, "Vzz_axis": "along c", "isotope": "191Ir", "quadrupole_coupling_size_MHz": 626, "highest_NQR_line_MHz": 331}, "C1": {"Vzz_1e21_V_per_m2": 0.44, "asymmetry": 0.23}, "C2": {"Vzz_1e21_V_per_m2": -0.63, "asymmetry": 0.21}}}, "structure": {"cell": {"a": 3.36, "b": 11.187, "c": 17.704}, "sites": [["Zr", "4a", 0, 0, 0], ["Zr", "4c", 0, 0.1584, 0.25], ["Zr", "8f", 0, 0.2765, 0.5784], ["Zr", "8f", 0, 0.4563, 0.1515], ["Ir", "4c", 0, 0.8377, 0.25], ["C", "8f", 0, 0.0906, 0.1217], ["C", "8f", 0, 0.3612, 0.0393]], "relaxed_in": "r²SCAN", "starting_structure": "a calculated one from the Alexandria database"}, "ground_state": {"method": "r²SCAN", "program": "dft", "energy_above_hull_meV_per_atom": 13, "magnetic_order": "none"}, "notes_on_the_results": {"notes": ["By Löwdin's projections in the DFT code, Ir's d orbitals hold 8.00 electrons, and dxy + dx²−y² − (dxz + dyz)/2 − dz² is −0.05, with z along the axis of Vzz. These counts move charge from anions to cations, so they compare only between sites with like neighbours, and to about 0.03 electron. A positive imbalance makes Vzz more positive, but uneven p orbitals, which aren't counted, often outweigh it.", "The gradient at Ir is less sure than the known error says.", "At Zr1, Zr2, Zr3, Zr4, C1 and C2, a coarser mesh of k-points may change the gradient by up to a quarter, or by 0.04 × 10²¹ V/m² where it is small."]}, "run_times": {"this_property": ["r²SCAN single point with electric field gradients (22 atoms, 588 k-points): 6.4 min on 4 vCPUs (Intel Xeon).", "r²SCAN single point with electric field gradients on a coarser k-mesh as a check (22 atoms, 300 k-points): 53 s on 4 vCPUs (Intel Xeon).", "r²SCAN single point (22 atoms, 300 k-points): 33 s on 16 vCPUs (AMD EPYC).", "Together these used 38 vCPU-minutes."]}}